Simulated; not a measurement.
{"formula": "Ta4AlC3", "space_group": "P6_3/mmc", "property": "surface energy and work function", "of": {"face": "(1 0 -1 0)", "termination": "Al (out of Ta4Al), with 4 Ta (out of Ta4Al) at 0.89 Å and 6 C at 1.78 Å beneath it as cut"}, "method": {"name": "r²SCAN on a slab", "program": "dft", "known_error": "In our r²SCAN tests, work functions were 0.2 eV too low on average and up to 0.7 (37 faces of 16 crystals), and five elements' mean surface energies within 21% of measurement; compounds' are untested."}, "notes": ["The surface stress is rough: in our test on one face of a metal, it went from 0.8 to 1.9 N/m with the mesh and the thickness.", "The cut isn't flat, but goes round some atoms.", "The cut breaks 36.8 Ta–Ta (3.09 to 3.23 Å), 15.8 Ta–C (2.15 to 2.25 Å), 5.3 Al–Al (3.09 Å) and 5.3 Ta–Al (2.86 Å) bonds per nm², for the two new faces together.", "The slab is bare and stoichiometric. A learned potential (PET-OMat) chose its cut and starting positions, from which r²SCAN relaxed it. A reconstruction may have been missed, and no other thickness was tried.", "The values leave out spin–orbit coupling.", "The remaining notes are on the crystal's structure and ground state.", "A crystal with this formula and space group has been made, but this one began from another, predicted structure, and needn't have the same arrangement of atoms."], "values": {"surface_energy_J_per_m2": 2.35, "work_function_eV": 4.05, "tensile_surface_stress_averaged_over_directions_N_per_m": 2.1, "outer_atoms_move_out_from_slab_middle_A": {"Al": -0.11}}, "structure": {"cell": {"a": 3.089, "c": 24.616}, "sites": [["Ta", "4f", "1/3", "2/3", 0.0547], ["Ta", "4f", "1/3", "2/3", 0.6593], ["Al", "2c", "1/3", "2/3", 0.25], ["C", "2a", 0, 0, 0], ["C", "4e", 0, 0, 0.1104]], "relaxed_in": "r²SCAN", "starting_structure": "a calculated one from the Open Quantum Materials Database", "slab": {"atoms": 64, "thickness_A": 10.7, "surface_cell": {"a": 3.09, "b": 24.62, "gamma": 90.0}}}, "ground_state": {"method": "r²SCAN", "program": "dft", "energy_above_hull_meV_per_atom": 76, "magnetic_order": "none"}, "notes_on_the_results": {"notes": ["The remaining notes are on the crystal's structure and ground state.", "Another structure of this formula, a measured one (COD 4307746) in space group P6_3/mmc too but with its atoms arranged differently, lies 73 meV per atom below the crystal."]}, "run_times": {"this_property": ["The learned potential PET-OMat, first guess at the structure, which DFT may not use (16 atoms): 9 s on 4 vCPUs (AMD EPYC).", "The learned potential PET-OMat, screening and relaxations of candidate slabs, 4 runs: from 36 s (at most 112 atoms, 1 face) to 2.8 min (at most 112 atoms, 12 faces) on 16 vCPUs, summing to 5.7 min.", "r²SCAN relaxation in a fixed cell, 3 runs (cell with vacuum): from 10 s (16 atoms, 144 k-points, 4 steps) to 4.2 min (64 atoms, 24 k-points, 5 steps) on 16 vCPUs, summing to 6.5 min.", "r²SCAN single point, 6 runs: from 13 s (16 atoms, 972 k-points) to 3.9 min (64 atoms, 54 k-points, cell with vacuum) on 16 vCPUs (Intel Xeon), summing to 8.2 min.", "Together these used 5.5 vCPU-hours.", "These runs were for 3 cuts of its faces together."]}}